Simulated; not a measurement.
{"formula": "MgCo5MnO12", "space_group": "P1", "property": "orbital make-up of the electronic states", "method": {"name": "r²SCAN+U+rVV10 (U = 2.3 eV on Co and 1.7 eV on Mn), with Löwdin's projections of the states", "program": "our DFT code", "known_error": "In our tests on eleven compounds of Cr to Ni, VASP's U, which acts on other orbitals than our DFT code's, gave the d states 1 to 9 points more of the valence edge, in one made the lowest empty state another band's, and moved the d states' centre up by up to 0.4 eV and the anion's p down by up to 0.6 in the five where those were compared, while another choice of orbitals often changes a share by 10 to 60% of itself."}, "notes": ["Our DFT code projects the states on free atoms' orbitals, made orthogonal by Löwdin's method, and our own script averages over energy, so counts and shares are approximate.", "A shell's centre is the mean energy of the middle 80% of its filled states, over all its element's atoms, and its marks are the means around their 10% and 90% points. Its count includes its share of the bonds, so a formally empty shell has one too.", "What a shell has below the lowest energy that is counted, as in the 2s bands of N, O and F, is left out, so its count can be short.", "Energies are from the valence-band top, and states are counted down to −12 eV. A shell may have gaps between its marks, so its centre is a mean and needn't be a level. Weight in a distant band can pull a mark far out, and the centre too.", "The U lowers the filled states of the shell that it acts on and raises the empty ones, so these figures depend on its size.", "The shares of the highest filled and the lowest empty state are means over any states that are degenerate with them. Those within 0.3 eV can differ, since a flatter band nearby can outweigh that state.", "The rest of the states lies in shells that aren't named, such as most elements' outer s, or in no orbital, as between the atoms. Most metals' empty p shells aren't projected on, so their neighbours' counts and shares take in part of that weight.", "The remaining notes are on the crystal's structure and ground state.", "In our tests on oxides, the gap in r²SCAN with a U missed measured ones by 0.5 eV on average, and was about as often too wide as too narrow.", "r²SCAN+U+rVV10 can choose the wrong magnetic order, or give one to a crystal that really has none."], "caution": "The crystal's structure or ground state is in some doubt; see the notes after the results.", "structure": {"cell": {"a": 4.843, "b": 4.846, "c": 9.36, "alpha": 80.11, "beta": 85.14, "gamma": 60.02}, "sites": [["Mg", "1a", 0.0104, -0.008, -0.0014], ["Co", "1a", 0.0078, 0.5695, 0.261], ["Co", "1a", 0.0089, 0.0859, 0.7169], ["Co", "1a", 0.342, 0.9056, 0.2578], ["Co", "1a", 0.6727, 0.2396, 0.261], ["Co", "1a", 0.6756, 0.7461, 0.7362], ["Mn", "1a", 0.3423, 0.4138, 0.7335], ["O", "1a", 0.0031, 0.2687, 0.1498], ["O", "1a", 0.0106, 0.7285, 0.8408], ["O", "1a", 0.0086, 0.455, 0.6289], ["O", "1a", 0.0055, 0.8721, 0.3587], ["O", "1a", 0.3301, 0.6146, 0.1498], ["O", "1a", 0.3409, 0.2084, 0.3581], ["O", "1a", 0.3243, 0.0458, 0.8409], ["O", "1a", 0.3484, 0.7755, 0.6286], ["O", "1a", 0.6773, 0.5359, 0.3581], ["O", "1a", 0.6688, 0.1153, 0.6289], ["O", "1a", 0.6865, 0.9417, 0.1495], ["O", "1a", 0.6931, 0.3595, 0.8408]], "relaxed_in": "r²SCAN+U+rVV10 (U = 2.3 eV on Co and 1.7 eV on Mn)", "starting_structure": "a calculated one from the Materials Project"}, "values": {"filled_shells": {"Co 3d": {"electrons_per_atom": 7.0, "centre_eV": -2.95, "lower_mark_eV": -5.9, "upper_mark_eV": -0.5}, "Mn 3d": {"electrons_per_atom": 4.8, "centre_eV": -3.93, "lower_mark_eV": -6.3, "upper_mark_eV": -1.4}, "O 2p": {"electrons_per_atom": 4.9, "centre_eV": -3.26, "lower_mark_eV": -5.9, "upper_mark_eV": -0.8}}, "shares_within_0.3_eV_of_the_valence_band_top_percent": {"O 2p": 50, "Co 3d": 46, "Mn 3d": 2, "the rest": 2}, "shares_within_0.3_eV_of_the_conduction_band_bottom_percent": {"Co 3d": 77, "O 2p": 19, "Mn 3d": 1, "the rest": 2}, "shares_of_the_highest_filled_state_percent": {"O 2p": 57, "Co 3d": 38, "Mn 3d": 4, "the rest": 2}, "shares_of_the_lowest_empty_state_percent": {"Co 3d": 79, "O 2p": 17, "Mn 3d": 1, "the rest": 3}, "other_spins_edge_below_the_valence_band_top_eV": 0.11, "other_spins_edge_above_the_conduction_band_bottom_eV": 0.02, "top_and_bottom_have_opposite_spins": false}, "ground_state": {"method": "r²SCAN+U+rVV10", "program": "our DFT code", "energy_above_hull_meV_per_atom": 130, "magnetic_order": "ferrimagnetic", "kind_of_order_is_decided_in_this_method": false}, "notes_on_the_results": {"notes": ["The remaining notes are on the crystal's structure and ground state.", "The magnetic order is undecided, since the lowest states are too close to rank with confidence.", "The electrons with a U may settle in several states, and this is the lowest that a search found in this cell."]}, "run_times": {"this_property": ["Our DFT code, r²SCAN+U+rVV10 single point with density of states (19 atoms, 108 k-points, 1,092-point k-mesh for the density of states, spin-polarised): 6.7 min on 16 vCPUs (Intel Xeon)."]}}